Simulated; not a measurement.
{"material": "amorphous Si₆Se₉₄", "nominal_atomic_percent": {"Se": 94.0, "Si": 6.0}, "how_its_cells_were_made": "A learned potential (a NEP) cooled 6 melts of about 100 atoms (starting temperature 1200 K) at 0.7 K/ps, under 0.3 GPa, and another, PET-MAD, annealed them. VASP, in r²SCAN+rVV10 without spin, then relaxed each glass's atoms and volume at 0 K. The melts were cooled under a load, which was chosen to bring six trial glasses near their measured densities. So fast a quench leaves more disorder than a real glass has, and the composition may really crystallise or unmix.", "cell": "Number 6 of 6. One cell's values scatter about the glass's.", "atoms_in_the_cell": {"Se": 94, "Si": 6}, "structure": {"method": "A learned potential's quench, last relaxed in r²SCAN+rVV10 by our DFT code.", "cubic_cell_side_angstrom": 14.677, "positions_angstrom": {"Se": [[12.56, 5.5, 6.99], [8.42, 4.46, 7.82], [8.23, 10.32, 14.31], [13.09, 12.4, 4.81], [0.13, 0.31, 7.0], [8.69, 3.24, 14.36], [8.6, 12.51, 13.61], [4.07, 12.4, 9.43], [5.61, 10.99, 3.64], [3.33, 5.81, 6.16], [10.14, 2.62, 2.41], [11.87, 2.48, 10.44], [9.74, 7.57, 8.5], [1.1, 4.27, 13.84], [0.75, 0.12, 2.8], [0.03, 2.26, 13.19], [10.98, 7.76, 14.42], [12.11, 14.45, 12.92], [1.05, 2.12, 1.56], [9.6, 12.69, 6.5], [4.19, 2.51, 13.58], [7.67, 8.45, 9.15], [14.22, 5.08, 10.34], [12.57, 0.95, 7.18], [6.63, 5.03, 4.5], [2.49, 7.08, 2.43], [4.02, 14.22, 10.94], [6.15, 8.27, 5.7], [12.52, 4.92, 4.71], [7.89, 1.25, 10.44], [3.77, 3.46, 5.94], [3.47, 4.99, 10.83], [5.55, 12.03, 1.56], [10.97, 1.7, 4.47], [3.06, 2.52, 7.97], [10.68, 1.59, 12.22], [10.58, 10.29, 2.93], [9.31, 6.59, 13.28], [1.63, 3.6, 3.4], [12.39, 10.94, 11.01], [7.63, 4.4, 1.41], [7.97, 0.98, 14.62], [4.88, 0.79, 5.1], [2.61, 13.52, 2.21], [11.72, 0.37, 9.26], [8.51, 13.67, 10.17], [0.67, 5.68, 2.93], [5.16, 12.7, 7.39], [5.85, 0.4, 3.03], [14.43, 6.94, 11.84], [13.91, 11.49, 1.56], [11.36, 6.67, 1.82], [4.08, 4.11, 0.73], [7.74, 10.74, 8.75], [13.82, 11.54, 12.78], [1.64, 14.31, 11.14], [2.64, 8.64, 6.95], [3.07, 8.74, 10.68], [13.74, 9.67, 9.58], [7.16, 12.55, 11.69], [1.25, 9.17, 14.08], [0.03, 11.35, 8.19], [12.38, 10.89, 14.59], [4.24, 9.06, 8.61], [8.31, 10.76, 6.41], [2.75, 11.07, 13.8], [2.71, 7.46, 0.1], [9.73, 7.14, 5.05], [5.1, 3.63, 11.77], [14.41, 6.91, 7.25], [2.32, 10.65, 5.68], [7.82, 8.06, 2.26], [7.83, 2.34, 6.95], [10.78, 13.61, 1.59], [0.77, 1.79, 10.98], [3.65, 13.56, 5.78], [6.29, 5.33, 8.3], [0.75, 2.54, 7.69], [13.1, 2.68, 4.34], [3.4, 10.08, 3.7], [4.29, 7.1, 11.71], [6.42, 1.56, 8.64], [12.53, 0.1, 0.5], [10.48, 5.5, 11.56], [2.05, 13.14, 14.55], [11.2, 7.36, 10.32], [11.22, 12.15, 8.14], [14.3, 9.5, 2.77], [12.38, 9.2, 6.09], [5.85, 5.53, 0.38], [1.11, 5.6, 8.72], [13.95, 5.75, 13.78], [5.88, 10.38, 14.61], [8.06, 14.24, 3.5]], "Si": [[9.24, 0.61, 1.83], [12.88, 11.31, 6.8], [9.98, 8.07, 2.99], [7.56, 7.11, 4.32], [5.6, 6.11, 6.24], [12.59, 10.28, 4.08]]}}, "density": {"method": "The volume that VASP's r²SCAN+rVV10 gave after the learned potential's quench.", "known_error": "It was about 4% under the measured density in 32 chalcogenide glasses and films.", "g_per_cm3": 3.99}, "thermal_conductivity": {"method": "Calculated by the harmonic theory of Allen and Feldman, in r²SCAN+rVV10 without spin, by our plane-wave PAW DFT code. That relaxed the cell's atoms again at its volume, to 0.003 eV/Å, and found its force constants by perturbation theory, at 300 eV and Γ. They were interpolated to 4×4×4 wavevectors, with the long-ranged forces of the Born charges. A mode's diffusivity sums its couplings to the others by the heat flux, and we gave that sum's delta function a Gaussian's standard deviation of 0.36 meV, which is four spacings of the lower half of the modes. The modes have Bose–Einstein statistics, and the structure is frozen at every temperature. Anharmonicity, the long free paths of sound waves, any electrons' heat and a film's interfaces are left out.", "known_error": "It usually reads low, and it failed its check on changes. For about 35 chalcogenide glasses and films at room temperature, it gave a median of about 0.75 of the measured value, and 0.6 to 1.15 for eight in ten. Most bulk selenides read about 0.7, as did Ge₂Sb₂Te₅, the best-measured film, while one laboratory's films and two Te-rich glasses mostly read high. It followed the changes among bulk Ge–Ga–Se glasses, but among like tellurides it did worse than assuming none. Other temperatures are unchecked, and many such glasses soften or crystallise below 600 K.", "at_300_k_w_per_m_k": 0.144, "along_x_y_and_z_at_300_k_w_per_m_k": [0.114, 0.137, 0.181], "by_temperature_w_per_m_k": {"100 K": 0.133, "150 K": 0.139, "200 K": 0.142, "250 K": 0.143, "300 K": 0.144, "400 K": 0.145, "500 K": 0.145, "600 K": 0.146}}, "dielectric_response": {"method": "Perturbation theory in r²SCAN+rVV10 by our DFT code, on one shifted k-point, with the ions' part from the harmonic modes at Γ. One soft mode can dominate that part in a cell.", "known_error": "These weren't checked against measurements, and defect levels in a quenched cell's gap can inflate them. In 99 chalcogenide cells the electronic constant was a median 6% above that of a method in VASP, and the static one 9%.", "electronic_dielectric_constant": 6.71, "static_dielectric_constant": 7.93, "mean_born_charges_e": {"Se": -0.16, "Si": 2.43}}, "run_times": ["r²SCAN+rVV10 relaxation, perturbation theory with a field and Allen–Feldman sums in our DFT code (100 atoms): 1,471 s on 16 vCPUs (AMD EPYC)."]}